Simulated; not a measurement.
{"fragment": "HI", "formula": "HI", "face": "NiSi(010)", "about": "Part of a network of reactions for the thermal atomic layer deposition of NiSi on itself. The slab was cut from the crystal at rev-vdW-DF2's lattice (a = 5.156, b = 3.364, c = 5.600 Å), and is 6.7 Å thick, with its lowest 40% of atoms held and Ni and Si outermost. In rev-vdW-DF2 its surface energy is 16% above that of the lowest face that was tried, (111), at chemical potentials midway between those of the film's equilibria with its two neighbouring solids. In rev-vdW-DF2's tests of this slab with Cl, CO and an adatom, a finer k-mesh than the energies' moved an energy of adsorption by up to 0.01 eV (0.9%), a wider cell (where the site was the same) by 0.05 eV (3.9%), and more held layers by 0.03 eV (2.3%), where the percentages are of those energies' mean size. Large adsorbates in the wide cell also shift the top atoms sideways, by up to 0.5 Å, which those tests don't cover. ", "method": "Plane-wave PAW DFT. rev-vdW-DF2 made the structures and vibrations, from starts that learned potentials proposed, and r²SCAN+rVV10, optB88-vdW and RPBE are single points on those structures. optB88-vdW is close kin to rev-vdW-DF2, so their agreement shows little, and RPBE has no dispersion, so it binds large fragments too weakly. A star marks what is adsorbed. Each fragment is alone in its cell on a clean face, where a film that grows is crowded and rough. Energies are electronic, with no zero-point energy unless they say so. The slab is Ni40Si40, with its lowest 32 atoms held, in a cell of 1.16 nm² by 22.5 Å, with a dipole correction. Its k-mesh is 2×2 shifted for structures and 3×3 shifted for energies, which are extrapolated from a Gaussian smearing of 0.2 eV. Each energy had a search for lower electronic states. rev-vdW-DF2's also tested for a magnet, and the other methods have spin only where it found one. Free molecules and solids were relaxed in rev-vdW-DF2 too, in cells and meshes of their own, and each method has one cutoff for them and the slab. Atoms count as bonded within 1.22 times the sum of their covalent radii plus 0.1 Å, and hollows of different stacking aren't told apart. Wavenumbers are with the slab held still, so by the reduced mass the stretch of a bond to one of its atoms is too low, by up to about half where that atom is much the lighter.", "search": "The learned potential PET-MAD relaxed 32 starts, which were made by docking it at random sites. It then tried 16 changes to the lowest. Another learned potential relaxed 48 more starts. DFT relaxed 4 of the proposed structures.", "known_errors": ["Against 9 binding energies of H, O and small molecules on Ru, Rh and Ir, derived from measurements, the mean absolute error was 0.33 eV (29% of the mean size) in rev-vdW-DF2, 0.49 (43%) in r²SCAN+rVV10, 0.33 (29%) in optB88-vdW and 0.29 (25%) in RPBE. In rev-vdW-DF2, all of them were too strong. RPBE's error is mostly that of NH₃ and two alkanes, which it binds too weakly or not at all. In rev-vdW-DF2, 7 differences between them of over 0.2 eV (0.61 on average) were 25% off, and 100% had the right sign. So rev-vdW-DF2 missed our pass mark (0.2 eV and 25%, with differences under 50% off and 85% right in sign). Trends between faces are barely tested. No measured case had a halogen, a precursor or a large ligand, or was on Mo or a compound.", "A random 75 early fragments were searched again, about three times as hard and from another seed. In rev-vdW-DF2 that found a state over 0.1 eV lower (3% of a mean formation energy) in 6 of them, by at most 0.8 eV. The larger ones among them had had about 50 to 65 starts on PET-MAD, where later ones have 112."], "first_starts_that_became_something_else_on_PET-MAD": {"H* + I*": 21}, "adsorption_energy_eV": {"reaction": "HI(g) → HI*", "rev-vdW-DF2": -0.43, "r²SCAN+rVV10": -0.47, "optB88-vdW": -0.44, "RPBE": 0.09, "range": "0.56 eV, 157% of their mean size (0.04 eV without RPBE)", "signs": "differ, but only by RPBE's"}, "desorption": {"about": "Whole, by detailed balance with an ideal gas, assuming that every collision sticks with no barrier, on 15 sites a nm². It may react sooner. The adsorbate's atoms vibrate harmonically on a rigid slab, with imaginary modes and those under 50 cm⁻¹ raised to that, which understates the entropy of what is loosely bound.", "°C": [200, 300, 400], "rev-vdW-DF2_zero_point_change_on_adsorbing_eV": 0.03, "free_energy_of_adsorption_at_10_Pa_eV": {"rev-vdW-DF2": [0.63, 0.85, 1.06], "r²SCAN+rVV10": [0.59, 0.8, 1.01], "optB88-vdW": [0.62, 0.84, 1.04]}, "log10_rate_constant_per_s": {"rev-vdW-DF2": [10.6, 11.3, 11.7], "r²SCAN+rVV10": [10.1, 10.9, 11.4], "optB88-vdW": [10.5, 11.2, 11.6], "range": [0.5, 0.4, 0.3]}, "unbound_at_this_structure_or_too_weakly_bound_for_a_rate_in": ["RPBE"]}, "in_rev-vdW-DF2": {"bonded": "I to 1 Ni", "bonds_to_the_slab_Å": {"I1–Ni(s)": [2.71]}, "own_bonds_Å": {"I1–H2": 1.66}, "bader_charge_e": 0.05, "bader_charges_e": {"I1": 0.12, "H2": -0.07}, "work_function_eV": {"clean": 5.01, "with_it": 4.6}, "d_band_centre_of_the_bonded_atoms_when_clean_eV": -1.77, "largest_move_of_a_slab_atom_Å": 0.18, "wavenumbers_cm-1": "26 36 66 184 356 1991", "poses_and_their_eV_above_it_on_the_structures_mesh": [["I to 1 Ni", 0.0], ["I to 1 Ni", 0.04]], "structure_Å": "I1 0.00 0.00 2.55; H2 -0.46 -1.30 3.47; Ni(s) 0.67 -0.88 0.08"}, "run_times": ["a search for a fragment's poses with the learned potential PET-MAD (82 atoms): 223 s on 16 vCPUs (Intel Xeon).", "relaxations with a learned potential, and not DFT (82 atoms): 7 s on one shared H100.", "rev-vdW-DF2 relaxation of a slab, 5 runs (80 to 82 atoms): 40 to 93 s each on 16 vCPUs (AMD EPYC, Intel Xeon).", "rev-vdW-DF2 single point on a slab, with a search for lower electronic states, 3 runs (80 to 82 atoms): 25 to 556 s each on 16 vCPUs (AMD EPYC, Intel Xeon).", "r²SCAN+rVV10 single point on a slab, with a search for lower electronic states, 2 runs (80 to 82 atoms): 150 to 243 s each on 16 vCPUs (AMD EPYC, Intel Xeon).", "optB88-vdW single point on a slab, with a search for lower electronic states, 2 runs (80 to 82 atoms): 48 to 53 s each on 16 vCPUs (Intel Xeon).", "RPBE single point on a slab, with a search for lower electronic states, 2 runs (80 to 82 atoms): 28 to 36 s each on 16 vCPUs (AMD EPYC).", "rev-vdW-DF2 force constants of an adsorbate by finite differences in the DFT code (82 atoms): 473 s on 16 vCPUs (Intel Xeon)."]}